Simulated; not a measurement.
{"formula": "BaAg2GaS4", "space_group": "I222", "property": "electric field gradients and quadrupole couplings", "method": {"name": "r²SCAN", "program": "dft", "known_error": "In our tests on 74 crystals, 83 quadrupole couplings of various elements lay typically 10% from the measured ones, and within 25% four times in five, though small ones can be far off."}, "notes": ["The gradients are for atoms at rest. Vzz is the tensor's principal value of largest size. A coupling is the size of eQVzz/h, for the isotope's tabulated quadrupole moment Q (Stone, IAEA, INDC(NDS)-0833, 2021)."], "caution": "Some of these results are doubtful; see the notes after them.", "values": {"sites": {"Ag": {"Vzz_1e21_V_per_m2": 8.58, "asymmetry": 0.99}, "Ba": {"Vzz_1e21_V_per_m2": -3.17, "asymmetry": 0.14, "isotope": "137Ba", "quadrupole_coupling_size_MHz": 18.1, "highest_NQR_line_MHz": 9.08}, "Ga": {"Vzz_1e21_V_per_m2": 0.59, "asymmetry": 0.61, "Vzz_axis": "along c", "isotope": "69Ga", "quadrupole_coupling_size_MHz": 2.43, "highest_NQR_line_MHz": 1.29}, "S": {"Vzz_1e21_V_per_m2": -11.3, "asymmetry": 0.24, "isotope": "33S", "quadrupole_coupling_size_MHz": 19.0, "highest_NQR_line_MHz": 9.59}}}, "structure": {"cell": {"a": 6.754, "b": 6.916, "c": 7.875}, "sites": [["Ag", "4i", 0, 0, 0.2958], ["Ba", "2b", 0.5, 0, 0], ["Ga", "2d", 0, 0.5, 0], ["S", "8k", 0.1959, 0.3065, 0.164]], "relaxed_in": "r²SCAN", "starting_structure": "a calculated one from the Alexandria database"}, "ground_state": {"method": "r²SCAN", "program": "dft", "energy_above_hull_meV_per_atom": 7, "magnetic_order": "none"}, "notes_on_the_results": {"notes": ["By Löwdin's projections, Ga's p orbital along the axis of Vzz holds 0.58 electrons, and the two across it 0.58 each on average. These counts move charge from anions to cations, so they compare only between sites with like neighbours, and to about 0.03 electron. In our tests an imbalance of under 0.2 electron followed the gradient poorly.", "At Ag, Ba and S, a coarser mesh of k-points may change the gradient by up to a quarter, or by 0.04 × 10²¹ V/m² where it is small.", "Where the asymmetry is near 1, Vzz's sign and axis say little."]}, "run_times": {"this_property": ["r²SCAN single point with electric field gradients, 2 runs (8 atoms): 14 s (10×10×10 k-mesh) and 26 s (13×13×13 k-mesh) on 16 vCPUs (AMD EPYC).", "r²SCAN single point (8 atoms, 500 k-points): 35 s on 4 vCPUs (AMD EPYC).", "Together these used 13 vCPU-minutes."]}}